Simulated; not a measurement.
{"formula": "Nb2RuTe4", "space_group": "C2/m", "property": "plasma frequency and Fermi velocity", "method": {"name": "r²SCAN", "program": "The DFT code and BoltzTraP2 26.3.1", "known_error": "In our tests on 28 metals, its plasma frequencies missed the measured ones by 13% in the median and were mostly too high, most of all in the magnets Fe and FeSn, at 1.7 and 2.6 times the measured."}, "notes": ["BoltzTraP2 interpolated the bands from 952 irreducible k-points. The sums over the Fermi surface are at 300 K, without spin–orbit coupling. The plasma frequency is Drude's, unscreened. All electrons are taken to have one mean free path λ, which isn't calculated. Correlations that make electrons heavier are left out."], "structure": {"cell": {"a": 14.182, "b": 3.781, "c": 6.734, "beta": 116.23}, "sites": [["Ru", "2a", 0, 0, 0], ["Nb", "4i", 0.2575, 0, 0.3257], ["Te", "4i", 0.0951, 0, 0.439], ["Te", "4i", 0.3665, 0, 0.0249]], "relaxed_in": "r²SCAN", "starting_structure": "a calculated one from the Alexandria database"}, "values": {"plasma_frequency_eV": 2.13, "rms_fermi_velocity_1e5_m_per_s": 3.27, "resistivity_times_mean_free_path_1e-16_ohm_m2": 37.6, "lowest_plasma_frequency_eV": 2.0, "highest_plasma_frequency_eV": 2.25, "resistivity_times_mean_free_path_along_best_axis_1e-16_ohm_m2": 35.7, "resistivity_times_mean_free_path_along_worst_axis_1e-16_ohm_m2": 39.7}, "ground_state": {"method": "r²SCAN", "program": "dft", "energy_above_hull_meV_per_atom": 95, "magnetic_order": "none"}, "notes_on_the_results": {"notes": ["The plasma frequency is 2.25 eV along b, 2.14 at 8° from the normal to the bc plane and 2.00 at 8° from c, with a root mean square of 2.13. On their own k-mesh, these sums have 0.38 states per eV and atom at the Fermi level.", "The resistivity times λ is 35.7 × 10⁻¹⁶ Ω m² along b, 37.7 at 12° from the normal to the bc plane and 39.7 at 12° from c, with a harmonic mean of 37.6."]}, "run_times": {"this_property": ["r²SCAN single point with band energies, 5 runs (7 atoms, 288 k-points): from 9 s (bands at 137 k-points) to 16 s (bands at 952 k-points) on 16 vCPUs, summing to 65 s.", "BoltzTraP2, band interpolation and Boltzmann transport, 3 runs (7 atoms, 5 bands): from 2 s (137 irreducible k-points) to 5 s (952 irreducible k-points) on 4 vCPUs (AMD EPYC), summing to 10 s.", "Together these used 18 vCPU-minutes."]}}